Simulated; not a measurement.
{"formula": "AgMgInF6", "space_group": "P4_2nm", "property": "band gap under pressure", "method": {"name": "r²SCAN, from cells of slightly less and more volume with the shape and atoms relaxed, at 0 K", "program": "dft", "known_error": "In our tests of r²SCAN on nine mostly stiff crystals without moments, the gap's dE/d ln V was on average 1.0 eV from the measured one and its dE/dP 7 meV per GPa, though a soft crystal's error per GPa can be many times that."}, "notes": ["The remaining notes are on the crystal's structure and ground state.", "r²SCAN puts Cu's and Ag's filled d levels too high, so such a compound's gap is typically 1 to 2 eV too narrow, and can close."], "caution": "Some of these results are doubtful; see the notes after them.", "structure": {"cell": {"a": 5.036, "c": 9.84}, "sites": [["Ag", "2a", 0, 0, 0], ["Mg", "2a", 0, 0, 0.3309], ["In", "2a", 0, 0, 0.6697], ["F", "4c", 0.1721, 0.1721, 0.4954], ["F", "4c", 0.2102, 0.2102, 0.1954], ["F", "4c", 0.2222, 0.2222, 0.8083]], "relaxed_in": "r²SCAN", "starting_structure": "a calculated one from the Alexandria database"}, "values": {"gap_slope_with_pressure_meV_per_GPa": -19.7, "gap_slope_with_log_volume_eV": 1.67, "least_direct_gap_slope_with_log_volume_eV": 1.39, "hydrostatic_bulk_modulus_GPa": 84.6}, "ground_state": {"method": "r²SCAN", "program": "dft", "energy_above_hull_meV_per_atom": 39, "band_gap_eV": 2.11, "magnetic_order": "none"}, "notes_on_the_results": {"notes": ["With 2% less and more volume (steps of 0.02 in ln V), and the shape and atoms relaxed, the pressure changes by +1.78 and −1.61 GPa, which is a bulk modulus of 84.6 GPa. Each 1% of volume changes a by 0.38% and c by 0.25%.", "The r²SCAN gap changes by −33 meV when squeezed and by +34 meV when stretched, so dE/d ln V is 1.67 eV and dE/dP is −19.7 meV per GPa.", "The least direct gap changes by −27 meV when squeezed and by +29 meV when stretched, so its dE/d ln V is 1.39 eV and its dE/dP is −16.4 meV per GPa.", "Its elastic constants give a hydrostatic bulk modulus of 71.1 GPa instead, so the modulus and any slopes are rough."]}, "run_times": {"this_property": ["r²SCAN relaxation in a fixed cell, 5 runs (18 atoms, 144 k-points): from 8 s (3 steps) to 19 s (4 steps) on 16 vCPUs, summing to 59 s.", "r²SCAN single point with band energies, 3 runs (18 atoms, 75 k-points): from 11 s (bands at 22 k-points) to 12 s (bands at 15 k-points) on 4 vCPUs (AMD EPYC), summing to 35 s.", "Together these used 18 vCPU-minutes."]}}